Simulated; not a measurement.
{"fragment": "AlI3", "formula": "AlI3", "covered_by": "acac*, 4 in the cell, or 2.4 a nm²", "abbreviations": {"acac": "acetylacetonate, C5H7O2"}, "face": "NiAl(110)", "about": "Part of a network of reactions for the thermal atomic layer deposition of NiAl on itself. The slab was cut from the crystal at rev-vdW-DF2's lattice (a = 2.881 Å), and is 6.2 Å thick, with its lowest 50% of atoms held and Al and Ni outermost. In rev-vdW-DF2 it had the lowest surface energy of 8 endings of 5 low-index faces that aren't polar, each in its smallest cell, at chemical potentials midway between those of the film's equilibria with its two neighbouring solids. In rev-vdW-DF2's tests of this slab with Cl, CO and an adatom, a finer k-mesh than the energies' moved an energy of adsorption by up to 0.02 eV (1.2%), a wider cell (where the site was the same) by 0.01 eV (1.1%), and more held layers by 0.04 eV (2.9%), where the percentages are of those energies' mean size.", "method": "Plane-wave PAW DFT in our DFT code. rev-vdW-DF2 made the structures and vibrations, from starts that learned potentials proposed, and r²SCAN+rVV10, optB88-vdW and RPBE are single points on those structures. optB88-vdW is close kin to rev-vdW-DF2, so their agreement shows little. RPBE has no dispersion, so it binds large fragments too weakly, to the slab and to each other. A star marks what is adsorbed. Energies are electronic, with no zero-point energy unless they say so. PET-MAD ran with D3 dispersion. The slab is Al56Ni56, with its lowest 56 atoms held, in a cell of 1.64 nm² by 25 Å, with a dipole correction. Its k-mesh is 2×2 shifted for structures and 3×3 for energies, which are extrapolated from a Gaussian smearing of 0.2 eV. Each energy had a search for lower electronic states. rev-vdW-DF2's also tested for a magnet, and the other methods have spin only where it found one. In a bond or a structure the slab's atoms are marked (s) and the layer's (l), and z is from the slab's highest atom under the layer alone. Atoms count as bonded within 1.22 times the sum of their covalent radii plus 0.1 Å, and hollows of different stacking aren't told apart. Wavenumbers are with the slab held still, so by the reduced mass the stretch of a bond to one of its atoms is too low, by up to about half where that atom is much the lighter. The layer is held still too, so the stretch of a heavy atom's bond to one of its light atoms can be several times too low. The layer's copies are spectators, and whatever the equation names is added to them. Every structure has that same count, which stay whole on the slab but are arranged anew, and its energy is taken against the layer alone, as its own search arranged it, which needn't be the lowest way. What is added can squeeze the spectators into the rest of a small cell, which can cost more than on a wide face at this coverage. Only a metal atom that is added, bare or in a complex, may bond to spectators, and not if one of its ligands is their like. Any other bond to one counts as another species, and so as another step. Whether such a layer would form, or last at a process's temperature, isn't tested here.", "the_layer_alone_in_rev-vdW-DF2": {"copies_by_their_bonds": {"O to 1 Al (×2)": 4}}, "known_errors": ["Against 9 binding energies of H, O and small molecules on Ru, Rh and Ir, derived from measurements, the mean absolute error was 0.33 eV (29% of the mean size) in rev-vdW-DF2, 0.49 (43%) in r²SCAN+rVV10, 0.33 (29%) in optB88-vdW and 0.29 (25%) in RPBE. In rev-vdW-DF2, all of them were too strong. RPBE's error is mostly that of NH₃ and two alkanes, which it binds too weakly or not at all. In rev-vdW-DF2, 7 differences between them of over 0.2 eV (0.61 on average) were 25% off, and 100% had the right sign. So rev-vdW-DF2 missed our pass mark (0.2 eV and 25%, with differences under 50% off and 85% right in sign). Trends between faces are barely tested. No measured case had a halogen, a precursor or a large ligand, or was on Mo or a compound.", "In all 26 whole reactions that were checked against tabulated enthalpies (of metal halides, carbonyls and RuO₄), all four methods put the way from the gaseous precursor to the film too far uphill, by a mean 1.6 to 1.9 eV a molecule (47% to 57% of the mean size). Their spread doesn't show this error, and how it's shared among the steps is unknown.", "That check is of clean faces. Among spectators only two values were checked, water's binding among O on Ru and CO's barrier to burning among O on Rh (with 0.44 of a layer, against the measured 0.5), and the mean absolute error was 0.18 eV (20% of the mean size) in rev-vdW-DF2, 0.33 (37%) in r²SCAN+rVV10, 0.18 (21%) in optB88-vdW and 0.27 (30%) in RPBE. These are too few for a pass.", "A lower arrangement may exist. A fragment that is no step's reactant has seldom had such a start.", "Of 161 random states and tops on covered faces, a search twice as long from another seed found one lower by over 0.1 eV for 29 (18%), by 1.12 eV at most, and only a higher one for 25. It found one for 1 of the 2 that had none.", "In 14 random cases with no spin in the narrower cells, VASP's r²SCAN+rVV10 gave the saddles' heights over their two ends within 0.008 eV of this program's on average (1.0% of their mean size), and 0.04 eV at worst."], "search": "The learned potential PET-MAD relaxed 56 starts, and then 32 changes to the lowest. The starts brought the free molecule down onto the layer or into a hole in it, or took its poses from the clean face, so a lower form may lie behind a barrier. Some were set aside, as it broke up (13 starts). Another learned potential relaxed the lowest again. DFT relaxed 5 of the proposed structures.", "reaction": "AlI3(g) → AlI3*", "its_energy_eV": {"covered": {"rev-vdW-DF2": -1.56, "r²SCAN+rVV10": -1.73, "optB88-vdW": -1.6, "RPBE": 0.66, "range": "2.39 eV, 172% of their mean size (0.17 eV without RPBE)", "signs": "differ, but only by RPBE's"}, "clean": {"rev-vdW-DF2": -2.06, "r²SCAN+rVV10": -2.22, "optB88-vdW": -2.06, "RPBE": -0.83}}, "rise_from_the_clean_face_eV": {"rev-vdW-DF2": 0.49, "r²SCAN+rVV10": 0.49, "optB88-vdW": 0.46, "RPBE": 1.49, "range": "1.03 eV, 141% of their mean size (0.03 eV without RPBE)", "signs": "agree"}, "entrance": "PET-MAD pressed the molecule through the layer onto the slab and lifted it off in several ways, and DFT relaxed only the highest point of the lowest one or two, with the height of its centre held and springs that keep its bonds from stretching far, which can raise it. A point whose layer then moved by over 0.8 Å is passed over, so the easiest way in may be lower. It lay 7.1 Å from the slab, and at -0.20 eV against the free molecule in rev-vdW-DF2. So no clear barrier over the gas was seen, but the potential may hide one further in. The layer moved by up to 0.3 Å in that relaxation, so a point further in may lie higher.", "in_rev-vdW-DF2": {"bonded": "Al to 1 Al and 1 Ni; I to 1 Ni; I to 2 Al and 1 Ni", "bonded_on_the_clean_face": "Al to 2 Al and 1 Ni; I to 1 Al (×2); I to 1 Ni", "bonds_to_the_slab_Å": {"Al1–Ni(s)": [2.3], "Al1–Al(s)": [3.02], "I2–Ni(s)": [2.7], "I3–Ni(s)": [2.7], "I3–Al(s)": [3.14, 3.18]}, "own_bonds_Å": {"Al1–I2": 2.77, "Al1–I3": 2.96, "Al1–I4": 2.61}, "bader_charge_e": -0.16, "bader_charges_e": {"Al1": 1.61, "I2": -0.56, "I3": -0.51, "I4": -0.7}, "work_function_eV": {"the_layer_alone": 3.18, "with_it": 3.42}, "wavenumbers_cm-1": "35 38 46 55 58 76 80 83 95 145 190 348", "to_the_nearest_spectators_Å": ["I2–H(l) 2.95", "Al1–O(l) 3.32", "I3–C(l) 3.38"], "structure_Å": "Al1 0.00 0.00 1.86; I2 2.02 1.83 2.36; I3 1.37 -2.60 2.19; I4 -0.77 -0.06 4.35; Al(s) 1.86 -0.85 -0.37; Ni(s) -0.51 -0.03 -0.38; Ni(s) 1.94 1.67 -0.33; Al(s) -0.59 -2.52 -0.31; Ni(s) 1.78 -3.38 -0.36; H(l) 4.51 2.11 3.92; O(l) -3.22 0.78 1.72; C(l) 4.74 -2.53 2.50"}, "notes": ["Some of the clean face's values are from a cell of another width."], "doubts": ["Some of these results are doubtful; see the notes after them."], "notes_on_the_results": {"doubts": ["On PET-MAD 13 of 56 starts of AlI3* broke up, so it may split where it reaches the slab, as most of those starts put it in a ready hole in the layer. Its state is only the lowest that stayed whole.", "On PET-MAD 35 of 112 starts of AlI3* on the clean face broke up, so it may split as it lands. Its state is only the lowest that stayed whole."]}, "run_times": ["a search for a fragment's layers with the learned potential PET-MAD (224 atoms): 5,037 s on 16 vCPUs (AMD EPYC).", "anneals by molecular dynamics, and relaxations with a learned potential, and not DFT (168 atoms): 86 s on one shared H100.", "relaxations with a learned potential, and not DFT, 2 runs (168 to 172 atoms): 3 to 4 s each on one shared H100.", "rev-vdW-DF2 relaxation of a slab in our DFT code, 9 runs (168 to 172 atoms): 335 to 897 s each on 16 vCPUs (AMD EPYC, Intel Xeon).", "rev-vdW-DF2 single point on a slab in our DFT code, with a search for lower electronic states, 7 runs (168 to 172 atoms): 97 to 1,353 s each on 16 vCPUs (AMD EPYC, Intel Xeon).", "a search for a fragment's poses with the learned potential PET-MAD (116 atoms): 779 s on 16 vCPUs (AMD EPYC).", "a search for a fragment's poses among spectators with the learned potential PET-MAD (172 atoms): 2,058 s on 16 vCPUs (Intel Xeon).", "r²SCAN+rVV10 single point on a slab in our DFT code, with a search for lower electronic states, 4 runs (168 to 172 atoms): 484 to 700 s each on 16 vCPUs (Intel Xeon).", "optB88-vdW single point on a slab in our DFT code, with a search for lower electronic states, 4 runs (168 to 172 atoms): 123 to 328 s each on 16 vCPUs (AMD EPYC, Intel Xeon).", "RPBE single point on a slab in our DFT code, with a search for lower electronic states, 4 runs (168 to 172 atoms): 62 to 289 s each on 16 vCPUs (AMD EPYC, Intel Xeon).", "rev-vdW-DF2 force constants of an adsorbate by finite differences in our DFT code (172 atoms): 1,315 s on 16 vCPUs (Intel Xeon).", "rev-vdW-DF2 relaxation with a molecule's height held in our DFT code, with the learned potential PET-MAD choosing the steps, 2 runs (172 atoms): 477 to 902 s each on 16 vCPUs (Intel Xeon).", "a run of our DFT code that needed more memory (172 atoms): 776 s on 16 vCPUs (AMD EPYC).", "rev-vdW-DF2 single point on a slab in our DFT code, with a search for lower electronic states (172 atoms): 582 s on 32 vCPUs (Intel Xeon)."]}